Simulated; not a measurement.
{"material": "amorphous Si₃₇Hf₃₆Al₂₇ oxide", "family": "amorphous high-κ oxides", "design": {"base": "Al", "second": "Hf", "second_percent": 36, "third": "Si", "third_percent": 37, "fourth": null, "fourth_percent": 0, "nitrogen": 0}, "nominal_atomic_percent": {"Al": 9.42, "Hf": 12.57, "O": 65.1, "Si": 12.91}, "method": "One cell of this glass, which learned potentials quenched from the melt and DFT then relaxed. One cell's values scatter about the glass's. Springs kept the hot anions from pairing. So fast a quench leaves more disorder than a real glass has, and the composition may really crystallise or unmix. VASP then calculated the cells in r²SCAN+rVV10 at one k-point, without spin. A cell counts as relaxed if no force is over 0.15 eV/Å. A learned potential proposes how the ions follow a strain or a field, and directions in which it slides are pinned. That can leave one cell's modulus a fifth too high. The moduli are Voigt's averages, an upper bound. Neighbours are counted within 1.32 times the cation's usual distance to its three nearest anions, and their means are over the cations. The mean bond length averages each kind of bond's median. The formation energy is from the elements' crystals and molecules, whose runs had their own cutoff and k-meshes, with no correction. The electrons' responses are plain r²SCAN's. The spectrum is of independent electrons on a finer mesh, with the empty bands raised by HSE06's shift. Tauc's line is fitted where α is 30,000 to 200,000 per cm, and no gap is given where it ends well below the cells' lowest transitions. The index is at 633 nm, from ε∞ in a finite field, with that spectrum's dispersion.", "check_against_measurements": {"summary": "Against measurements on dense films and bulk glasses of oxides and oxynitrides, this method's mean error, and its root-mean-square error in a change, were: density 1% low and 5% (45 cases); Young's modulus 18% low and 21% (29 cases); index 1% high and 3% (34 cases); dielectric constant κ 3% low and 37% (76 cases); Tauc gap 13% low and 23% (31 cases, and 1 with no value). Over amorphous materials of all sorts, they were 1% high and 2% for 50 bond lengths, and 1% high and 13% for 53 coordination numbers. No formation energy or thermal conductivity was compared.", "properties": {"density": {"bar": "met", "least_change_taken_as_resolved": "12%"}, "Young's modulus": {"bar": "missed, with an error in a change of 21% (23% among films), against a bar of 11% and 64% for predicting no change", "least_change_taken_as_resolved": "26%"}, "refractive index": {"bar": "missed, with an error in a change of 4.1% among films, against a bar of 3.5% and 19% for predicting no change", "least_change_taken_as_resolved": "7%"}, "dielectric constant κ": {"bar": "missed, with an error in a change of 37% (45% among films), against a bar of 15% and 90% for predicting no change", "least_change_taken_as_resolved": "57%"}, "Tauc gap": {"bar": "missed, with an error in a change of 23%, against a bar of 9% and 39% for predicting no change", "least_change_taken_as_resolved": "26%"}, "mean bond length": {"bar": "missed, with an error in a change of 2.7% among films, against a bar of 2% and 22% for predicting no change", "least_change_taken_as_resolved": "4%"}, "mean coordination number": {"bar": "missed, with an error in a change of 13% (15% among films), against a bar of 10% and 69% for predicting no change", "least_change_taken_as_resolved": "17%"}}}, "atoms_in_the_cell": {"Al": 10, "Hf": 13, "O": 67, "Si": 13}, "density_g_per_cm3": 4.86, "youngs_modulus_gpa": 83.831, "mean_coordination": 4.806, "mean_bond_length_angstrom": 1.879, "formation_energy_ev_per_atom": -3.272, "static_dielectric_constant": 8.682, "refractive_index": 1.716, "tauc_gap_ev": 6.059, "bulk_modulus_gpa": 56.775, "shear_modulus_gpa": 33.428, "electronic_dielectric_constant": 2.887, "hse06_gap_between_levels_at_gamma_ev": 5.846, "failures": [], "structure_from_the_learned_potential": {"cubic_cell_side_angstrom": 11.175, "positions_angstrom": {"Al": [[8.422, 8.052, 1.43], [9.573, 4.476, 4.659], [0.245, 9.451, 1.285], [11.162, 6.956, 3.043], [3.753, 6.216, 5.44], [2.447, 8.435, 3.381], [1.146, 3.993, 2.404], [5.866, 3.663, 7.975], [8.257, 5.585, 2.534], [6.085, 9.8, 0.281]], "Hf": [[8.636, 11.168, 0.96], [2.742, 5.648, 8.182], [1.553, 11.147, 9.39], [0.226, 2.887, 10.05], [4.553, 0.479, 7.924], [5.861, 1.676, 0.433], [9.333, 3.155, 1.19], [3.391, 2.86, 9.837], [4.376, 8.564, 8.113], [5.472, 7.573, 3.293], [7.83, 5.011, 10.129], [3.146, 2.693, 6.115], [1.01, 1.103, 1.477]], "O": [[5.314, 2.011, 2.344], [7.029, 0.005, 10.879], [6.112, 3.408, 4.579], [3.042, 4.804, 6.261], [3.764, 6.96, 9.44], [1.93, 1.762, 10.886], [4.7, 3.537, 0.191], [2.773, 1.59, 8.358], [8.275, 8.979, 9.024], [6.561, 8.741, 4.358], [3.422, 10.241, 8.938], [8.936, 0.69, 2.832], [8.35, 7.235, 11.058], [1.23, 2.472, 5.923], [6.98, 6.867, 2.278], [9.7, 9.342, 0.987], [0.916, 9.568, 8.43], [10.544, 7.972, 9.758], [10.241, 1.192, 0.495], [10.305, 5.6, 5.73], [5.001, 10.967, 1.118], [7.901, 5.192, 4.372], [6.958, 3.46, 9.3], [4.971, 4.572, 2.64], [0.097, 1.291, 8.989], [1.704, 4.085, 9.301], [6.081, 5.937, 10.17], [1.231, 6.837, 8.358], [2.454, 9.638, 4.628], [7.268, 9.41, 1.517], [4.479, 9.781, 6.445], [8.723, 6.231, 8.821], [3.97, 9.003, 2.438], [3.554, 7.172, 6.897], [9.938, 2.897, 5.138], [10.472, 7.985, 7.112], [4.257, 4.255, 8.636], [6.597, 4.704, 6.786], [5.278, 8.459, 10.721], [0.756, 2.384, 3.296], [0.059, 7.75, 4.589], [7.751, 9.786, 6.496], [0.738, 5.437, 3.153], [10.814, 0.534, 4.881], [4.858, 1.441, 9.824], [6.066, 10.389, 8.439], [3.612, 2.887, 4.228], [9.495, 6.948, 2.403], [6.206, 7.964, 7.783], [7.745, 1.986, 0.944], [1.09, 8.168, 2.194], [2.634, 4.157, 1.521], [9.108, 9.751, 4.204], [5.471, 6.068, 4.855], [8.653, 7.556, 5.392], [5.081, 2.301, 7.112], [1.08, 10.496, 0.145], [0.046, 10.699, 2.594], [3.404, 7.061, 3.947], [2.69, 0.302, 2.189], [4.614, 10.951, 3.949], [9.527, 4.26, 2.866], [3.328, 0.656, 6.062], [9.636, 3.772, 10.419], [7.945, 4.686, 1.004], [4.241, 6.227, 0.808], [0.293, 3.233, 1.018]], "Si": [[4.064, 10.697, 2.436], [4.915, 6.878, 10.625], [8.966, 7.614, 9.611], [5.004, 3.119, 3.443], [10.219, 7.198, 5.729], [0.104, 2.095, 4.856], [6.548, 4.844, 5.216], [7.993, 8.986, 5.108], [3.668, 10.495, 5.22], [7.142, 9.285, 7.913], [9.994, 10.995, 3.699], [4.12, 4.65, 1.27], [0.255, 8.11, 8.395]]}}, "structure_relaxed_by_dft": {"cubic_cell_side_angstrom": 11.122, "positions_angstrom": {"Al": [[8.384, 8.015, 1.434], [9.534, 4.445, 4.7], [0.262, 9.392, 1.249], [0.011, 6.931, 3.039], [3.712, 6.19, 5.416], [2.46, 8.414, 3.328], [1.13, 3.964, 2.441], [5.845, 3.627, 7.997], [8.24, 5.561, 2.571], [6.072, 9.793, 0.195]], "Hf": [[8.611, 0.0, 0.886], [2.69, 5.61, 8.139], [1.542, 11.112, 9.316], [0.158, 2.84, 10.009], [4.55, 0.463, 7.871], [5.86, 1.732, 0.361], [9.296, 3.095, 1.281], [3.331, 2.856, 9.799], [4.365, 8.515, 8.088], [5.418, 7.493, 3.259], [7.79, 4.958, 10.162], [3.146, 2.682, 6.148], [1.019, 1.093, 1.471]], "O": [[5.302, 2.034, 2.295], [7.031, 0.04, 10.74], [6.097, 3.383, 4.574], [2.995, 4.785, 6.221], [3.708, 6.907, 9.411], [1.882, 1.74, 10.798], [4.653, 3.563, 0.176], [2.768, 1.612, 8.269], [8.236, 8.897, 8.989], [6.464, 8.714, 4.315], [3.39, 10.2, 8.869], [9.027, 0.829, 2.746], [8.312, 7.149, 11.028], [1.237, 2.433, 5.937], [6.981, 6.852, 2.282], [9.667, 9.292, 0.972], [0.889, 9.53, 8.382], [10.499, 7.9, 9.733], [10.227, 1.198, 0.392], [10.255, 5.607, 5.731], [5.01, 10.946, 1.058], [7.873, 5.16, 4.389], [6.852, 3.371, 9.4], [4.941, 4.58, 2.653], [0.092, 1.291, 8.876], [1.66, 4.073, 9.285], [6.031, 5.887, 10.154], [1.186, 6.806, 8.256], [2.469, 9.616, 4.572], [7.25, 9.4, 1.441], [4.488, 9.721, 6.404], [8.674, 6.138, 8.798], [3.986, 8.969, 2.398], [3.531, 7.135, 6.872], [9.893, 2.868, 5.189], [10.338, 7.993, 7.09], [4.212, 4.216, 8.567], [6.599, 4.657, 6.812], [5.251, 8.434, 10.613], [0.74, 2.354, 3.317], [0.042, 7.766, 4.569], [7.707, 9.746, 6.453], [0.789, 5.43, 3.184], [10.77, 0.493, 4.881], [4.783, 1.416, 9.774], [6.015, 10.268, 8.428], [3.598, 2.861, 4.235], [9.477, 6.915, 2.395], [6.184, 7.872, 7.709], [7.722, 1.944, 0.951], [1.109, 8.123, 2.165], [2.605, 4.126, 1.53], [8.962, 9.779, 4.084], [5.438, 6.027, 4.864], [8.59, 7.553, 5.296], [5.109, 2.277, 7.093], [1.094, 10.443, 0.124], [0.074, 10.633, 2.566], [3.38, 7.031, 3.921], [2.714, 0.326, 2.154], [4.649, 10.921, 3.904], [9.538, 4.252, 2.913], [3.36, 0.655, 6.021], [9.545, 3.737, 10.437], [7.891, 4.622, 1.084], [4.209, 6.241, 0.849], [0.292, 3.198, 1.05]], "Si": [[4.098, 10.671, 2.388], [4.868, 6.851, 10.581], [8.923, 7.529, 9.576], [4.981, 3.102, 3.436], [10.143, 7.206, 5.698], [0.106, 2.058, 4.879], [6.522, 4.814, 5.237], [7.906, 8.979, 5.037], [3.699, 10.448, 5.171], [7.113, 9.197, 7.863], [9.962, 10.971, 3.652], [4.082, 4.648, 1.286], [0.219, 8.081, 8.345]]}}, "run_times": ["melt and quench on the learned potential PET-MAD-S 1.6 (with VASP's single points, to correct its pressure), 6 runs (98 to 103 atoms): 5,758 to 7,038 s each on 4 vCPUs (AMD EPYC).", "r²SCAN+rVV10 relaxation in VASP, 6 runs (98 to 103 atoms): 233 to 736 s each on 16 vCPUs (AMD EPYC, Intel Xeon).", "r²SCAN response to a field in VASP, 4 runs (98 to 103 atoms): 1,355 to 2,813 s each on 16 vCPUs (AMD EPYC).", "r²SCAN+rVV10 force constants in VASP, 4 runs (98 to 103 atoms): 444 to 897 s each on 16 vCPUs (AMD EPYC, Intel Xeon).", "r²SCAN+rVV10 elastic constants in VASP, 6 runs (98 to 103 atoms): 907 to 1,389 s each on 16 vCPUs (AMD EPYC).", "HSE06 levels in VASP, 4 runs (98 to 103 atoms): 114 to 464 s each on 16 vCPUs (AMD EPYC, Intel Xeon).", "r²SCAN optical spectrum in VASP, 4 runs (98 to 103 atoms): 543 to 1,031 s each on 16 vCPUs (AMD EPYC, Intel Xeon)."]}